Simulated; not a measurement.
{"formula": "La2BiSb4", "space_group": "P-4m2", "property": "electric field gradients and quadrupole couplings", "method": {"name": "r²SCAN+rVV10", "program": "dft", "known_error": "In our tests on 74 crystals, 83 quadrupole couplings of various elements lay typically 10% from the measured ones, and within 25% four times in five, though small ones can be far off."}, "notes": ["The gradients are for atoms at rest. Vzz is the tensor's principal value of largest size. A coupling is the size of eQVzz/h, for the isotope's tabulated quadrupole moment Q (Stone, IAEA, INDC(NDS)-0833, 2021, and for Bi arXiv:2503.19488). A site's number counts its element's sites in the structure's order. The gradients are calculated with harder PAW data than usual, which can change the gradients at elements other than Bi by about a tenth.", "Spin–orbit coupling is left out, which can move the gradients at and beside Bi and Sb. In our tests it moved some heavy elements' by next to nothing, and Bi's in Bi₂Se₃ by over half."], "caution": "Some of these results are doubtful; see the notes after them.", "structure": {"cell": {"a": 4.405, "c": 11.685}, "sites": [["La", "2g", 0, 0.5, 0.2835], ["Bi", "1a", 0, 0, 0], ["Sb", "1c", 0.5, 0.5, 0.5], ["Sb", "1d", 0, 0, 0.5], ["Sb", "2g", 0, 0.5, 0.8105]], "relaxed_in": "r²SCAN+rVV10", "starting_structure": "a calculated one from the Alexandria database"}, "values": {"sites": {"La": {"Vzz_1e21_V_per_m2": 5.64, "asymmetry": 0.52, "isotope": "139La", "quadrupole_coupling_size_MHz": 28.1, "highest_NQR_line_MHz": 5.85}, "Bi": {"Vzz_1e21_V_per_m2": 16.7, "asymmetry": 0.0, "Vzz_axis": "along c", "isotope": "209Bi", "quadrupole_coupling_size_MHz": 171, "highest_NQR_line_MHz": 28.5}, "Sb1": {"Vzz_1e21_V_per_m2": -41.9, "asymmetry": 0.0, "isotope": "121Sb", "quadrupole_coupling_size_MHz": 550, "highest_NQR_line_MHz": 165}, "Sb2": {"Vzz_1e21_V_per_m2": -39.2, "asymmetry": 0.0, "isotope": "121Sb", "quadrupole_coupling_size_MHz": 514, "highest_NQR_line_MHz": 154}, "Sb3": {"Vzz_1e21_V_per_m2": 30.5, "asymmetry": 0.82, "isotope": "121Sb", "quadrupole_coupling_size_MHz": 401, "highest_NQR_line_MHz": 109}}}, "ground_state": {"method": "r²SCAN+rVV10", "program": "dft", "energy_above_hull_meV_per_atom": 84, "magnetic_order": "none"}, "notes_on_the_results": {"notes": ["By Löwdin's projections, Bi's p orbital along the axis of Vzz holds 0.91 electrons, and the two across it 1.01 each on average. These counts move charge from anions to cations, so they compare only between sites with like neighbours, and to about 0.03 electron. In our tests an imbalance of under 0.2 electron followed the gradient poorly.", "At La, Sb1, Sb2 and Sb3, a coarser mesh of k-points may change the gradient by up to a quarter, or by 0.04 × 10²¹ V/m² where it is small.", "Where the asymmetry is near 1, Vzz's sign and axis say little."]}, "run_times": {"this_property": ["r²SCAN+rVV10 single point with electric field gradients, 2 runs (7 atoms, 800 eV cutoff): 43 s (800 k-points) and 55 s (1,690 k-points) on 16 vCPUs (AMD EPYC).", "r²SCAN+rVV10 single point (7 atoms, 384 k-points): 21 s on 4 vCPUs (AMD EPYC).", "Together these used 28 vCPU-minutes."]}}